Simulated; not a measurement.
{"formula": "TlTbP2Se6", "space_group": "P2_1", "property": "lattice thermal conductivity", "of": {"temperature_K": 600}, "method": {"name": "the phonons' Boltzmann equation with three-phonon, four-phonon and isotope scattering, and wave-like tunnelling between branches, on forces from r²SCAN+rVV10", "program": "Our DFT code, phono3py 4.13 and FourPhonon 1.3, with our own scripts for the force constants", "known_error": "In our test of r²SCAN near 300 K on 7 crystals with such strongly damped phonons, it was typically a factor of 1.4 from the measured value, and mostly too low."}, "notes": ["The crystal is taken as perfectly ordered, and any mixing of its elements on one kind of site, as in a solid solution, would usually lower the conductivity, and greatly if their masses differ widely.", "The conductivity is a mean over directions, for the perfect lattice as it is at 0 K, whether or not that survives to this temperature.", "The force constants were fitted to the forces in 142 randomly displaced supercells, with Born charges found by perturbation theory in our DFT code with r²SCAN.", "The strongest bonds set the cubic forces' share, which says little of a loosely held atom.", "The carriers' medians are weighted by the heat that each mode carries, and that of the free path needn't be the product of the other two. These medians follow whichever modes still carry the heat, so more scattering can raise them.", "Branches are counted from the lowest at each wavevector.", "The phonons' mesh has 315 wavevectors, and a listed mode's share of the heat is that of all its equivalent wavevectors together. The modes nearest Γ also stand for the longer waves that the mesh misses, so their shares, and those of the lowest frequencies, depend on the mesh. The four-phonon rates are sampled at random, so the lifetime and share of a mode that is scattered mostly that way can be far off.", "Tunnelling between branches is in the conductivity, and is left out of the shares of the heat and of the medians.", "The 4f levels of Tb, which scatter phonons and hold heat in a real crystal, are left out.", "An element's sites are numbered in the order in which the structure lists them.", "Wavevectors q are in the reciprocal axes of the conventional cell.", "The vibrations are calculated without spin–orbit coupling, which can shift them with such heavy atoms.", "Our tests of these vibrations against measurement had no crystal with a partly filled 4f shell in the core.", "The remaining notes are on the crystal's structure and ground state.", "Tb is calculated as trivalent, with its 4f electrons held in the core, so their moment and levels are left out. Its PAW file is pslibrary's, regenerated with an added f projector that was set by agreement with VASP.", "The gap in r²SCAN+rVV10 is typically 20 to 30% too narrow, by our tests.", "The ground state's values with spin–orbit coupling are our DFT code's without it, plus the changes that VASP finds in r²SCAN, since our DFT code can't add it with our PAW files that hold 4f electrons in the core."], "caution": "Some of these results are doubtful; see the notes after them.", "values": {"conductivity_W_per_m_K": 0.41, "conductivity_by_axis_W_per_m_K": {"a": 0.44, "b": 0.49, "c": 0.3}, "isotopically_pure_conductivity_W_per_m_K": 0.41, "conductivity_in_100_nm_grains_W_per_m_K": 0.35, "conductivity_by_axis_within_one_100_nm_grain_W_per_m_K": {"a": 0.38, "b": 0.42, "c": 0.26}, "frequency_below_which_heat_is_carried_in_100_nm_grains_cm-1": {"50%": 22, "90%": 61}, "percent_of_heat_by_the_lowest_three_branches_in_100_nm_grains": 78, "lattice_thermal_diffusivity_mm2_per_s": 0.26, "isochoric_heat_capacity_MJ_per_m3_K": 1.56, "heat_carriers": {"median_free_path_nm": 19, "median_speed_km_per_s": 1.5, "median_lifetime_ps": 9.9, "percent_of_heat_capacity_that_carries_half_the_heat": 0.3}, "frequency_below_which_heat_is_carried_cm-1": {"50%": 19, "90%": 55}, "percent_of_heat_by_frequency_cm-1": {"0 to 10": 6, "10 to 20": 48, "20 to 30": 27, "30 to 40": 4, "40 to 50": 4, "50 to 60": 4, "60 to 70": 2, "70 to 80": 1, "80 to 90": 1, "90 to 100": 1, "over 100": 5}, "percent_of_heat_by_branch": {"1": 28, "2": 29, "3": 25, "4": 1, "5": 1, "6": 1, "7 to 60": 16}, "modes_that_carry_the_most_heat": [{"branch": 3, "at": "q = (1/9, 0, 0)", "equivalent_wavevectors": 2, "frequency_cm-1": 17, "speed_km_per_s": 2.9, "lifetime_ps": 22, "percent_of_heat": 5.2}, {"branch": 3, "at": "q = (0, 1/7, 0)", "equivalent_wavevectors": 2, "frequency_cm-1": 18, "speed_km_per_s": 2.5, "lifetime_ps": 21, "percent_of_heat": 4.8}, {"branch": 3, "at": "q = (0, 0, 1/5)", "equivalent_wavevectors": 2, "frequency_cm-1": 17, "speed_km_per_s": 2.4, "lifetime_ps": 17, "percent_of_heat": 3.6}, {"branch": 2, "at": "q = (1/9, 0, 0)", "equivalent_wavevectors": 2, "frequency_cm-1": 10, "speed_km_per_s": 1.7, "lifetime_ps": 40, "percent_of_heat": 3.4}, {"branch": 3, "at": "q = (1/9, 1/7, 0)", "equivalent_wavevectors": 4, "frequency_cm-1": 25, "speed_km_per_s": 2.5, "lifetime_ps": 8.9, "percent_of_heat": 3.1}, {"branch": 1, "at": "q = (0, 1/7, 0)", "equivalent_wavevectors": 2, "frequency_cm-1": 11, "speed_km_per_s": 1.7, "lifetime_ps": 31, "percent_of_heat": 3.1}, {"branch": 1, "at": "q = (1/9, 1/7, 0)", "equivalent_wavevectors": 4, "frequency_cm-1": 13, "speed_km_per_s": 1.4, "lifetime_ps": 24, "percent_of_heat": 2.8}, {"branch": 2, "at": "q = (1/9, 1/7, 0)", "equivalent_wavevectors": 4, "frequency_cm-1": 15, "speed_km_per_s": 1.8, "lifetime_ps": 15, "percent_of_heat": 2.8}], "heat_capacity_weighted_anharmonic_linewidth_percent_of_frequency": 5.1, "cubic_forces_at_classical_thermal_displacements_percent_of_harmonic": 25, "four_phonon_percent_of_heat_carrying_phonons_scattering": 16, "tunnelling_percent_of_conductivity": 32}, "structure": {"cell": {"a": 6.761, "b": 7.54, "c": 10.163, "beta": 90.83}, "sites": [["Tl", "2a", 0.1824, 0, 0.4916], ["Tb", "2a", 0.2862, 0.7779, 0.9981], ["P", "2a", 0.1865, 0.2865, 0.8225], ["P", "2a", 0.3125, 0.5065, 0.7012], ["Se", "2a", 0.0917, 0.6915, 0.2601], ["Se", "2a", 0.0993, 0.7178, 0.7297], ["Se", "2a", 0.129, 0.4113, 0.0164], ["Se", "2a", 0.3517, 0.411, 0.5057], ["Se", "2a", 0.425, 0.0859, 0.8275], ["Se", "2a", 0.4267, 0.0875, 0.1752]], "relaxed_in": "r²SCAN+rVV10", "starting_structure": "a calculated one from the Materials Project"}, "ground_state": {"method": "r²SCAN+rVV10", "program": "our DFT code", "energy_above_hull_meV_per_atom": 0, "magnetic_order_without_4f_moments": "none"}, "notes_on_the_results": {"notes": ["The conductivity would be 15% higher without four-phonon scattering, and unchanged in the relaxation-time approximation.", "Our own correction for the longest sound waves, which phono3py's mesh samples poorly, gives 14% of the conductivity.", "The grains' walls are taken to scatter every phonon. The conductivity in grains includes 0.13 W/(m K) of tunnelling, which was calculated again with the walls' scattering added to the modes' widths. The values by axis within one grain include tunnelling.", "Tunnelling isn't calculated again for the mean values without four-phonon scattering and with one isotope of each element, but is held at 0.13 W/(m K).", "By the fitted force constants, the lowest optical mode at Γ is 34 cm⁻¹, with 76% of its kinetic energy on Tl and 20% on Se (13% on Se4); and the lowest mode of the waves that double the cell, at q = (0, 0, 1/2), is 20 cm⁻¹, moving the atoms mostly along a, with 54% of its kinetic energy on Se (11% on Se2 and 10% on Se5), 23% on Tb and 16% on Tl. Under 40 cm⁻¹ the fit can be off by tens of cm⁻¹, and can hide a weak instability. A mode can be low because its atoms are heavy, so these shares needn't show which atom is held most loosely.", "At 600 K its phonons are strongly damped. Heat then also shifts their frequencies, which is left out, and can change the value by a third or more.", "A separate calculation of its harmonic spectrum, by frozen waves, found no imaginary mode at its own wavevectors."]}, "run_times": {"this_property": ["Drawing of randomly displaced supercells: 5 s on 4 vCPUs (Intel Xeon).", "Our DFT code, r²SCAN+rVV10 single point, 146 runs: from 18 s (60 atoms, 6 k-points) to 2.6 min (100 atoms, 6 k-points) on 16 vCPUs, summing to 2.5 h.", "Our DFT code, r²SCAN DFPT permittivity and Born charges with their ground state (20 atoms, 36 k-points, 4×4×4 k-mesh for the field's response in a reduced basis): 7.8 min on 16 vCPUs (Intel Xeon).", "phono3py and FourPhonon, phonon Boltzmann transport with three-phonon scattering and randomly sampled four-phonon processes, after a fit of force constants to given forces (20 atoms, 315 three-phonon q-points): 11 min on 16 vCPUs (AMD EPYC).", "Together these used 44 vCPU-hours."]}}